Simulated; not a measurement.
{"formula": "GdNi", "space_group": "Cmcm", "property": "relaxed structure and ground state", "method": {"name": "PBE0", "program": "dft", "in_general": "The crystal is relaxed with density functional theory in a plane-wave PAW code, using PBE0, a hybrid functional with a quarter of exact exchange, with spin. DFT starts from a learned potential's guess (PET-MAD or PET-OMat) where that lies near the starting structure, and from the starting structure too where the guess goes far. A few collinear magnetic orders are tried wherever a moment survives, and the relaxation keeps the starting symmetry unless such an order lowers it. All this is at 0 K, for perfectly ordered crystals, without zero-point energy, spin–orbit coupling, a Hubbard U or long-range dispersion forces. Here r²SCAN relaxes each crystal first and searches its magnetic orders. PBE0 then relaxes it again on a coarser k-mesh, and its energy is corrected to the usual mesh by the change that r²SCAN shows between the two. In HSE06, where we tested it, that leaves an error of about 2 meV per atom in an insulator, and up to 20 in a metal. Where both functionals give a crystal no moments and a gap of over 0.15 eV, and r²SCAN shows that the coarser mesh displaces its structure, that is corrected in the same way.", "caveats": ["Elemental Ni's magnetic order and energy are in doubt, since its d orbitals have several states. In our tests in HSE06, a ferromagnet of lower symmetry lay 0.05 eV per atom below the cubic one that was compared."]}, "notes": ["PBE0 began from r²SCAN's result, and ran on a coarser k-mesh. Its energy is corrected to the usual mesh by the change that r²SCAN shows between the two, which in a metal leaves it uncertain by 5 to 20 meV per atom.", "Elemental Ni's magnetic order and energy are in doubt, since its d orbitals have several states. In our tests in HSE06, a ferromagnet of lower symmetry lay 0.05 eV per atom below the cubic one that was compared."], "values": {"volume_Å3_per_atom": 20.59, "density_g_per_cm3": 8.71, "formation_energy_eV_per_atom": -0.315, "band_gap_eV": 0.0, "magnetic_order": "ferromagnetic", "net_spin_moment_μB_per_formula_unit": 7.42, "largest_atomic_spin_moment_μB": 7.17}, "structure": {"cell": {"a": 3.741, "b": 10.217, "c": 4.31}, "sites": [["Gd", "4c", 0, 0.1379, 0.25], ["Ni", "4c", 0, 0.4266, 0.25]], "relaxed_in": "PBE0", "starting_structure": "a measured one from the Crystallography Open Database", "before_relaxation": {"space_group": "Cmcm", "cell": {"a": 3.778, "b": 10.365, "c": 4.221}, "sites": [["Gd", "4c", 0, 0.14, 0.25], ["Ni", "4c", 0, 0.428, 0.25]]}}, "measured": ["Measured at an unlisted temperature: a = 3.778 Å, b = 10.365 Å and c = 4.221 Å (Blanco et al., Journal of Physics: Condensed Matter 4, 8233, 1992; COD 1539780). The relaxed volume is 0.3% smaller. In the measured cell, the relaxed fractional coordinates put every atom within 0.03 Å of its measured place."], "notes_on_the_results": {"notes": ["Relaxed GdNi: space group Cmcm, 4 atoms in the primitive cell, 20.59 Å³ per atom, 8.71 g/cm³", "Neighbours: Gd has 7 Ni (2 at 2.86, 4 at 2.93 and 1 at 2.95 Å) and 8 Gd (2 at 3.55, 4 at 3.66 and 2 at 3.74 Å). Ni has 2 Ni at 2.63 Å and 7 Gd (2 at 2.86, 4 at 2.93 and 1 at 2.95 Å).", "Formation energy: −0.315 eV per atom, from ferromagnetic hcp Gd (space group P6_3/mmc) and fcc Ni (space group Fm-3m, antiferromagnetic in the lowest state that our search found in PBE0, unlike the real metal).", "Magnetism: ferromagnetic, with a net moment of 7.42 μB per formula unit (μ₀M = 2.101 T). The moments within atomic spheres, whose radii are about 0.4 of each atom's shortest bond and so grow with it, are Gd 7.17, Ni −0.19 μB. r²SCAN searched the magnetic orders from ten collinear starts, and its best with opposed spins was then relaxed in PBE0 too. In PBE0 that lies 5.1 meV per Gd above parallel spins, give or take 40 on these k-meshes, which is too little to rank them. In r²SCAN itself, the best order with opposed spins lies 9.1 meV per Gd above parallel spins.", "r²SCAN had relaxed the crystal to 20.36 Å³ per atom.", "Band gap (PBE0): none, so it is a metal."]}, "run_times": {"this_calculation": ["r²SCAN single point, 11 runs (spin-polarised): from 4 s (4 atoms, 120 k-points) to 20 s (8 atoms, 210 k-points, light settings) on 4 vCPUs, summing to 2.6 min.", "r²SCAN single point, 9 runs (spin-polarised): from 8 s (8 atoms, 270 k-points, light settings) to 46 s (8 atoms, 560 k-points) on 16 vCPUs, summing to 2.6 min.", "r²SCAN relaxation, 2 runs (4 atoms, spin-polarised, 6 steps): 31 s (480 k-points) and 92 s (2,560 k-points) on 4 vCPUs (Intel Xeon 6975P-C).", "r²SCAN relaxation (8 atoms, 240 k-points, spin-polarised, 5 steps): 12 s on 16 vCPUs (AMD EPYC).", "PBE0 single point, 4 runs (spin-polarised): from 4.9 min (4 atoms, 288 k-points) to 17 min (8 atoms, 144 k-points) on 16 vCPUs, summing to 48 min.", "PBEsol+U single point, 4 runs (spin-polarised): from 4 s (4 atoms, 36 k-points) to 6 s (8 atoms, 18 k-points) on 4 vCPUs (Intel Xeon), summing to 20 s.", "PBEsol+U search for the lowest filling of the orbitals, 2 runs (spin-polarised, light settings): 7 s (4 atoms, 36 k-points) and 36 s (8 atoms, 18 k-points) on 4 vCPUs (Intel Xeon).", "PBE0 relaxation, 2 runs (spin-polarised, 9 steps): 21 min (4 atoms, 288 k-points) and 70 min (8 atoms, 144 k-points) on 16 vCPUs.", "Together these used 38 vCPU-hours."]}}